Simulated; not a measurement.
{"formula": "Co3ZnAl4", "space_group": "P4/mmm", "property": "plasma frequency and Fermi velocity", "method": {"name": "r²SCAN", "program": "The DFT code and BoltzTraP2 26.3.1", "known_error": "In our tests on 28 metals, its plasma frequencies missed the measured ones by 13% in the median and were mostly too high, most of all in the magnets Fe and FeSn, at 1.7 and 2.6 times the measured."}, "notes": ["BoltzTraP2 interpolated the bands from 731 irreducible k-points. The sums over the Fermi surface are at 300 K, without spin–orbit coupling. The plasma frequency is Drude's, unscreened. All electrons are taken to have one mean free path λ, which isn't calculated. Correlations that make electrons heavier are left out.", "These are the figures of the magnetic order that is given, and can change much with that order.", "The remaining notes are on the crystal's structure and ground state.", "r²SCAN puts the magnetic metals Cr, Fe and Co too low in energy beside many of their compounds, so one that has been made can seem unstable, most of all where that element is among its competing phases.", "r²SCAN can give a metal moments that are too large, or that the real one lacks, and can choose the wrong order."], "structure": {"cell": {"a": 2.894, "c": 11.676}, "sites": [["Co", "1a", 0, 0, 0], ["Co", "2g", 0, 0, 0.2422], ["Zn", "1b", 0, 0, 0.5], ["Al", "2h", 0.5, 0.5, 0.1183], ["Al", "2h", 0.5, 0.5, 0.352]], "relaxed_in": "r²SCAN", "starting_structure": "a calculated one from the Alexandria database"}, "values": {"plasma_frequency_eV": 3.73, "rms_fermi_velocity_1e5_m_per_s": 5.5, "resistivity_times_mean_free_path_1e-16_ohm_m2": 20.1, "lowest_plasma_frequency_eV": 1.93, "highest_plasma_frequency_eV": 4.36, "resistivity_times_mean_free_path_along_best_axis_1e-16_ohm_m2": 14.8, "resistivity_times_mean_free_path_along_worst_axis_1e-16_ohm_m2": 70.9}, "ground_state": {"method": "r²SCAN", "program": "dft", "energy_above_hull_meV_per_atom": 44, "magnetic_order": "antiferromagnetic"}, "notes_on_the_results": {"notes": ["The plasma frequency is 4.36 eV in the ab plane and 1.93 along c, with a root mean square of 3.73. On their own k-mesh, these sums have 0.22 states per eV and atom at the Fermi level.", "The resistivity times λ is 14.8 × 10⁻¹⁶ Ω m² in the ab plane and 70.9 along c, with a harmonic mean of 20.1."]}, "run_times": {"this_property": ["r²SCAN single point with band energies, 8 runs (16 atoms, 576 k-points, spin-polarised): from 19 s (bands at 63 k-points) to 49 s (bands at 320 k-points) on 16 vCPUs (AMD EPYC), summing to 4.3 min.", "BoltzTraP2, band interpolation and Boltzmann transport, 4 runs (16 atoms): from 6 s (16 bands, 63 irreducible k-points) to 11 s (18 bands, 731 irreducible k-points) on 4 vCPUs (AMD EPYC), summing to 33 s.", "Together these used 71 vCPU-minutes."]}}